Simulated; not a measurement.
{"material": "Re(0001) on SiO₂(001) (α-cristobalite structure)", "family": "metal films on oxides and halides", "design": {"metal": "Re(0001)", "substrate": "cristobalite-SiO2(001)"}, "interface": "Re(0001) on SiO₂(001) (α-cristobalite structure)", "metal_structure": "hcp", "model": "A clean film on a clean face, at 0 K. It is strained to a common cell with at least six of its atoms to a layer, and never to a smaller one or a multiple of that, even where the two lattices match, so it usually meets the face at many different sites. The work of adhesion is the work to part them, or twice the metal's surface energy if that is less. The contact angle follows from it by the Young–Dupré equation.", "method": "r²SCAN+rVV10 with PAW at 450 eV, in the DFT code. The learned potential PET-MAD searched for the face's reconstruction and the film's placing, and DFT relaxed the lowest that it found, with the ceramic's lower half held and the film's outer layers rigid. There is no dipole correction. The ceramic's surface energy is that of the lowest reconstruction that PET-MAD found in short searches of the face's smallest cell and of larger ones, by r²SCAN+rVV10, with its own PAW datasets and a smooth cutoff centred on 540 eV. It was relaxed on the slab's top, and the underside's share was taken off, so that the value is for a slab with it on both faces. A longer search might lower it. Each material's crystal, the ceramic's surface energy, the metal's and an insulator's band edges were calculated once beforehand, and aren't among this design's timed runs. The crystals and edges are from the DFT code, and a surface energy whose method isn't given above is from the DFT code.", "check_against_measurements": {"summary": "The work of adhesion was compared with published wetting, mostly read at second hand (Harding 1970, Ogino 1973, Li 1992, Gladkikh 2015, and others). Nearly all is of liquid drops, whose works were divided by 0.78, the median ratio of the liquids' measured tensions to the calculated surface energies. On 46 pairs, changes were 0.73 J/m² off, against 0.84 for predicting none, but changes of substrate alone were no better than predicting none, and Fe, Co and Ni on silica came out about 1 J/m² too low. So the least change is supported only for a change of metal. A single contact angle, fitted to all pairs, does better, at 0.60. Pairs that reacted in the laboratory were left out, though some are allowed here, such as Ti on MgO. The angle was not scored, and the height and the barrier are unchecked. Three pairs that were found later, on Y₂O₃ and BaTiO₃, were missed by 0.4 to 0.6 J/m², and leave those figures nearly as they are. Only 16 of the listed crystals were compared, so the rest are unchecked, as are films of Sb, Bi and compounds.", "properties": {"work of adhesion": {"bar": "missed, with an error in a change of 0.73 J/m² where at most 0.45 was allowed, and 73% of signs right where 80% were needed", "least_change_taken_as_resolved": "0.8 J/m²"}}, "failed": {"a work of adhesion's change between two substrates": "an error in a change of 0.68 J/m², against a bar of 0.45 and 0.60 for predicting no change"}}, "caution": "Some of these results are doubtful; see the notes after them.", "work_of_adhesion_J_per_m2": null, "work_to_part_J_per_m2": null, "work_to_part_before_sides_relax_J_per_m2": null, "work_to_part_by_PET_MAD_J_per_m2": null, "given_back_as_sides_relax_J_per_m2": null, "contact_angle_degrees": null, "metal_surface_energy_J_per_m2": 3.21, "ceramic_surface_energy_mean_of_both_faces_J_per_m2": 0.92, "first_layer_above_highest_ceramic_atom_angstrom": 1.27, "first_layer_to_nearest_ceramic_atom": {"Re–O": {"least_angstrom": 2.0, "mean_angstrom": 2.49, "film_atoms": 10, "film_atoms_near_the_least": 5, "near_means_within_angstrom": 0.35}, "Re–Si": {"least_angstrom": 2.46, "mean_angstrom": 2.96, "film_atoms": 10, "film_atoms_near_the_least": 5, "near_means_within_angstrom": 0.35}}, "in_the_top_angstrom_of_a_cell_of_the_bare_face": "2 O and 1 Si, for the reconstruction under the film", "area_angstrom2": 71.9, "film_principal_strains": [0.0675, 0.0272], "angle_as_laid_between_film_shortest_in_plane_bond_and_face_shortest_repeat_degrees": 0.0, "k_mesh": [5, 2, 1], "electron_barrier_with_HSE06_edges_eV": 3.33, "ceramic_HSE06_gap_on_its_mesh_eV": 7.63, "barrier_range_over_the_middle_atoms_eV": 0.38, "barrier_definition": "The bulk's HSE06 conduction edge, lined up on the electrostatic potential at the slab's middle atoms, less the slab's r²SCAN+rVV10 Fermi level. The range is the span of those atoms' line-ups. That span is between single sites of a thin, relaxed slab, and isn't the mean's error. In 173 test designs the innermost atoms alone moved the mean by at most about 0.25 eV.", "bulk_HSE06_and_r2SCAN_edges_seconds_on_16_CPUs": 22, "crystals": ["SiO₂ is indexed in P41212, with a = 4.897 Å, c = 6.746 Å, as DFT relaxed it. It started from the Crystallography Open Database's entry 9009686, which PET-MAD relaxed first."], "structure_relaxed_by_PET_MAD": {"cell_angstrom": [[4.897, 0.0, 0.0], [0.0, 14.691, 0.0], [0.0, 0.0, 31.763]], "elements": ["O", "O", "O", "Si", "Si", "Si", "O", "O", "O", "O", "O", "O", "Si", "Si", "Si", "O", "O", "O", "O", "O", "O", "Si", "Si", "Si", "O", "O", "O", "O", "O", "O", "Si", "Si", "Si", "O", "O", "O", "O", "O", "O", "Si", "Si", "Si", "O", "O", "O", "O", "O", "O", "Si", "Si", "Si", "O", "O", "O", "O", "O", "O", "Si", "Si", "Si", "O", "O", "O", "O", "O", "O", "Si", "Si", "Si", "O", "O", "O", "Re", "Re", "Re", "Re", "Re", "Re", "Re", "Re", "Re", "Re", "Re", "Re", "Re", "Re", "Re", "Re", "Re", "Re", "Re", "Re", "Re", "Re", "Re", "Re", "Re", "Re", "Re", "Re", "Re", "Re", "Re", "Re", "Re", "Re", "Re", "Re", "Re", "Re", "Re", "Re"], "positions_angstrom": [[1.147, 1.602, 5.5], [1.147, 6.499, 5.5], [1.147, 11.396, 5.5], [1.541, 2.886, 6.191], [1.541, 7.783, 6.191], [1.541, 12.68, 6.191], [3.012, 3.51, 6.319], [3.012, 8.407, 6.319], [3.012, 13.304, 6.319], [0.602, 3.776, 7.143], [0.602, 8.673, 7.143], [0.602, 13.57, 7.143], [3.949, 3.969, 7.555], [3.949, 8.866, 7.555], [3.949, 13.763, 7.555], [3.718, 0.605, 7.981], [3.718, 5.502, 7.981], [3.718, 10.399, 7.981], [3.603, 3.058, 8.854], [3.603, 7.955, 8.854], [3.603, 12.852, 8.854], [3.369, 1.516, 9.265], [3.369, 6.412, 9.265], [3.369, 11.31, 9.265], [1.819, 1.313, 9.672], [1.819, 6.21, 9.672], [1.819, 11.106, 9.672], [4.269, 1.137, 10.552], [4.269, 6.034, 10.552], [4.269, 10.931, 10.552], [0.919, 0.921, 10.955], [0.919, 5.818, 10.955], [0.919, 10.715, 10.955], [1.147, 4.272, 11.356], [1.147, 9.169, 11.356], [1.147, 14.066, 11.356], [1.229, 1.827, 12.254], [1.312, 6.734, 12.239], [1.31, 11.604, 12.244], [1.41, 3.37, 12.69], [1.523, 8.282, 12.653], [1.564, 13.152, 12.605], [2.914, 3.53, 13.242], [3.043, 8.549, 13.135], [3.131, 13.392, 12.906], [0.462, 3.753, 13.942], [0.611, 8.667, 13.926], [0.673, 13.515, 13.91], [3.854, 3.849, 14.51], [3.989, 8.859, 14.407], [4.005, 13.771, 14.202], [3.764, 0.614, 14.63], [3.556, 5.357, 15.008], [3.809, 10.365, 14.964], [3.64, 2.872, 15.799], [3.69, 7.892, 15.657], [3.492, 12.897, 15.451], [3.359, 1.297, 16.039], [3.227, 6.439, 16.139], [3.321, 11.427, 16.054], [1.81, 1.026, 16.415], [1.657, 6.538, 16.504], [1.801, 11.125, 16.505], [4.243, 0.599, 17.256], [4.101, 6.041, 17.492], [4.237, 11.486, 17.436], [0.962, 0.407, 17.682], [0.865, 5.908, 17.796], [0.958, 11.769, 17.762], [1.27, 4.332, 17.818], [0.5, 8.903, 18.524], [1.268, 13.418, 17.527], [6.399, 16.196, 19.798], [8.811, 14.876, 19.755], [6.384, 19.093, 19.81], [8.774, 17.7, 19.877], [6.433, 22.193, 19.694], [8.706, 20.706, 19.782], [6.465, 24.96, 19.701], [8.77, 23.628, 19.776], [6.372, 28.018, 19.771], [8.749, 26.483, 19.761], [7.168, 17.744, 21.892], [9.611, 16.221, 21.844], [7.151, 20.652, 21.844], [9.608, 19.218, 21.833], [7.162, 23.598, 21.961], [9.605, 22.122, 21.81], [7.167, 26.535, 21.827], [9.601, 25.076, 21.82], [7.168, 14.755, 21.828], [9.604, 27.998, 21.785], [6.368, 16.255, 24.038], [8.816, 14.786, 24.038], [6.368, 19.193, 24.038], [8.816, 17.724, 24.038], [6.368, 22.131, 24.038], [8.816, 20.662, 24.038], [6.368, 25.069, 24.038], [8.816, 23.6, 24.038], [6.368, 28.008, 24.038], [8.816, 26.538, 24.038], [7.184, 17.724, 26.263], [9.633, 16.255, 26.263], [7.184, 20.662, 26.263], [9.633, 19.193, 26.263], [7.184, 23.6, 26.263], [9.633, 22.131, 26.263], [7.184, 26.538, 26.263], [9.633, 25.069, 26.263], [7.184, 14.786, 26.263], [9.633, 28.007, 26.263]]}, "structure_relaxed_by_DFT": {"cell_angstrom": [[4.897, 0.0, 0.0], [0.0, 14.691, 0.0], [0.0, 0.0, 31.763]], "elements": ["O", "O", "O", "Si", "Si", "Si", "O", "O", "O", "O", "O", "O", "Si", "Si", "Si", "O", "O", "O", "O", "O", "O", "Si", "Si", "Si", "O", "O", "O", "O", "O", "O", "Si", "Si", "Si", "O", "O", "O", "O", "O", "O", "Si", "Si", "Si", "O", "O", "O", "O", "O", "O", "Si", "Si", "Si", "O", "O", "O", "O", "O", "O", "Si", "Si", "Si", "O", "O", "O", "O", "O", "O", "Si", "Si", "Si", "O", "O", "O", "Re", "Re", "Re", "Re", "Re", "Re", "Re", "Re", "Re", "Re", "Re", "Re", "Re", "Re", "Re", "Re", "Re", "Re", "Re", "Re", "Re", "Re", "Re", "Re", "Re", "Re", "Re", "Re", "Re", "Re", "Re", "Re", "Re", "Re", "Re", "Re", "Re", "Re", "Re", "Re"], "positions_angstrom": [[1.147, 1.602, 5.5], [1.147, 6.499, 5.5], [1.147, 11.396, 5.5], [1.541, 2.886, 6.191], [1.541, 7.783, 6.191], [1.541, 12.68, 6.191], [3.012, 3.51, 6.319], [3.012, 8.407, 6.319], [3.012, 13.304, 6.319], [0.602, 3.776, 7.143], [0.602, 8.673, 7.143], [0.602, 13.57, 7.143], [3.949, 3.969, 7.555], [3.949, 8.866, 7.555], [3.949, 13.763, 7.555], [3.718, 0.605, 7.981], [3.718, 5.502, 7.981], [3.718, 10.399, 7.981], [3.603, 3.058, 8.854], [3.603, 7.955, 8.854], [3.603, 12.852, 8.854], [3.369, 1.516, 9.265], [3.369, 6.412, 9.265], [3.369, 11.31, 9.265], [1.819, 1.313, 9.672], [1.819, 6.21, 9.672], [1.819, 11.106, 9.672], [4.269, 1.137, 10.552], [4.269, 6.034, 10.552], [4.269, 10.931, 10.552], [0.919, 0.921, 10.955], [0.919, 5.818, 10.955], [0.919, 10.715, 10.955], [1.147, 4.272, 11.356], [1.147, 9.169, 11.356], [1.147, 14.066, 11.356], [1.243, 1.831, 12.246], [1.322, 6.734, 12.231], [1.316, 11.605, 12.236], [1.431, 3.374, 12.689], [1.548, 8.281, 12.648], [1.588, 13.151, 12.599], [2.944, 3.554, 13.202], [3.082, 8.545, 13.084], [3.166, 13.37, 12.858], [0.488, 3.766, 13.938], [0.644, 8.674, 13.92], [0.704, 13.534, 13.897], [3.87, 3.872, 14.487], [4.011, 8.882, 14.371], [4.026, 13.786, 14.161], [3.763, 0.639, 14.53], [3.575, 5.382, 14.974], [3.819, 10.402, 14.871], [3.629, 2.878, 15.749], [3.682, 7.925, 15.614], [3.505, 12.925, 15.408], [3.377, 1.292, 15.967], [3.245, 6.467, 16.113], [3.337, 11.443, 15.995], [1.838, 0.994, 16.35], [1.675, 6.55, 16.478], [1.808, 11.149, 16.408], [4.288, 0.595, 17.136], [4.125, 6.1, 17.454], [4.258, 11.45, 17.352], [0.974, 0.388, 17.614], [0.868, 5.93, 17.766], [0.964, 11.742, 17.693], [1.23, 4.337, 17.758], [0.482, 8.868, 18.505], [1.235, 13.402, 17.524], [6.325, 16.198, 19.753], [8.759, 14.819, 19.791], [6.319, 19.011, 19.747], [8.747, 17.679, 19.871], [6.39, 22.233, 19.685], [8.66, 20.691, 19.816], [6.385, 24.998, 19.665], [8.748, 23.65, 19.792], [6.315, 28.008, 19.803], [8.726, 26.504, 19.798], [7.1, 17.727, 21.877], [9.561, 16.186, 21.836], [7.081, 20.602, 21.824], [9.544, 19.169, 21.835], [7.113, 23.557, 21.905], [9.563, 22.081, 21.802], [7.098, 26.53, 21.837], [9.566, 25.066, 21.811], [7.085, 14.748, 21.834], [9.545, 27.983, 21.82], [6.376, 16.229, 24.036], [8.825, 14.76, 24.036], [6.376, 19.167, 24.036], [8.825, 17.698, 24.036], [6.376, 22.105, 24.036], [8.825, 20.636, 24.036], [6.376, 25.043, 24.036], [8.825, 23.574, 24.036], [6.376, 27.981, 24.036], [8.825, 26.512, 24.036], [7.192, 17.698, 26.261], [9.641, 16.229, 26.261], [7.192, 20.636, 26.261], [9.641, 19.167, 26.261], [7.192, 23.574, 26.261], [9.641, 22.105, 26.261], [7.192, 26.512, 26.261], [9.641, 25.043, 26.261], [7.192, 14.76, 26.261], [9.641, 27.981, 26.261]]}, "notes_on_the_results": {"warnings": ["This interface has reacted: the film has pulled 1 O out of place, breaking each one's shortest bond to the ceramic.", "The film wasn't laid on the reconstruction whose surface energy is given, but on a costlier one. On the lower one its height, its structure and any barrier could differ a good deal."], "why_null": "Values of work_of_adhesion_J_per_m2, work_to_part_J_per_m2, work_to_part_before_sides_relax_J_per_m2, work_to_part_by_PET_MAD_J_per_m2, given_back_as_sides_relax_J_per_m2 and contact_angle_degrees that aren't known to be sound are left out."}, "run_times": ["search of a film's placings with PET-MAD (112 atoms): 144 s on 16 vCPUs (AMD EPYC).", "r²SCAN+rVV10 relaxation of a slab, 6 runs (40 to 112 atoms): 32 to 924 s each on 16 vCPUs (AMD EPYC).", "r²SCAN+rVV10 levels of a slab (112 atoms): 70 s on 16 vCPUs (Intel Xeon)."]}